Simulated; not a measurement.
{"formula": "PdSe2", "space_group": "C2/c", "property": "core-level shift in X-ray photoemission", "of": {"line": "Pd 3d", "reference": "palladium, in space group 225"}, "method": {"name": "r²SCAN without spin–orbit coupling, with a core electron taken out of one atom in a supercell of 48 atoms, and the valence electrons relaxed (ΔSCF). Our own script subtracts the reference crystal's result", "program": "VASP 6.6.1, with our DFT code and pydefect 0.10.1 for a charged supercell's images", "known_error": "In our tests on 31 lines of mostly covalent crystals with a gap and no oxygen or halogen, it missed the measured shifts by 0.3 eV on average, usually too high, and by about 0.9 in diamond, AlN and ZnS, while in ionic oxides most shifts were about 1 eV too high."}, "notes": ["The hole leaves the supercell charged. The screening part includes a correction of +0.08 eV for its periodic images, with the electrons' permittivity of 23.7 to 34.7 that our DFT code gives in r²SCAN.", "Counted from the valence band's top, as the known error's measurements of such crystals are too, a shift tells as much of that top as of the atom's charge. Counted from the Fermi level, as most spectra are, the line would lie higher by up to that top's real distance from the conduction band. The top is r²SCAN's, whose error differs between kinds of state, so a small shift between two crystals with unlike tops may be the functional's.", "A positive shift is a higher binding energy than the reference's. The initial-state part is from the level's depth in the ground state, and the screening part is positive where the hole is screened less well than in the reference. Satellites, vibrations and surfaces are left out.", "The level's depth is from the crystal's own cell, and the screening part from two runs of the supercell with the same settings, with the hole and without. There the hole's atom is a species of its own, and the others may have softer PAW files.", "The reference was calculated at its measured structure."], "caution": "The crystal's structure or ground state is in some doubt; see the notes after the results.", "structure": {"cell": {"a": 10.951, "b": 4.183, "c": 6.712, "beta": 124.91}, "sites": [["Pd", "4c", 0.25, 0.25, 0], ["Se", "8f", 0.109, 0.1624, 0.556]], "relaxed_in": "r²SCAN", "starting_structure": "a calculated one from the Open Quantum Materials Database"}, "values": {"binding_energy_from_the_valence_band_top_eV": 336.36, "binding_energy_shift_eV": 1.28, "initial_state_part_eV": 0.48, "screening_part_eV": 0.8, "counted_from": "the valence band's top", "reference_counted_from": "the Fermi level"}, "ground_state": {"method": "r²SCAN", "program": "our DFT code", "energy_above_hull_meV_per_atom": 0, "magnetic_order": "none"}, "notes_on_the_results": {"notes": ["The remaining notes are on the crystal's structure and ground state.", "In r²SCAN, a gap as narrow as this crystal's is often half the real one, or less."]}, "run_times": {"this_property": ["Our DFT code, r²SCAN DFPT permittivity and Born charges with their ground state (6 atoms, 240 k-points, 864-point k-mesh for the density and further k-points of its own for the field's response): 96 s on 16 vCPUs (AMD EPYC).", "pydefect, image-charge correction: 2 s on 4 vCPUs (Intel Xeon).", "Its runs, timed or not, include those on its reference."]}}